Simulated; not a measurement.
{"material": "VPd₃ on O-terminated diamond(001)", "family": "contacts to diamond", "design": {"semiconductor": "diamond", "face": "(001)", "contact": "VPd3", "termination": "O"}, "name": "VPd₃ on O-terminated diamond(001)", "semiconductor": "diamond", "semiconductor_face": "(001)", "contact": "VPd3", "contact_structure": "relaxed from COD 2311010", "contact_space_group": "I4/mmm", "spin": "none, so any magnetic order is left out", "terminating_element": "O", "segregated_element": null, "method": "Periodic cells of alternating semiconductor and contact, each with two interfaces and its own orientation of the contact, which takes the strain. The learned potential PET-MAD chose each cell's endings and arrangement. Our DFT code then relaxed all but the semiconductor's middle in r²SCAN (PAW, 480 eV). A barrier joins r²SCAN's Fermi level to the bulk's HSE06 band edges through the electrostatic potential in that middle, with spin–orbit coupling in the valence edge. It and the interface energy are means of the cell's two interfaces. The interface energy is against the bulk semiconductor and the strained contact, whose strain energy is the learned potential's, at the chemical potentials given, which are in the middle of any range that is left free, and against the pure element for any added atoms. That with no reservoir has each cell at the potentials that favour it least, of those that the two crystals allow. A relaxation has settled once its forces are under 0.12 eV/Å and the next step promises under 0.03 eV, or once they are under 0.35 eV/Å and two steps have gained under 0.03 eV.", "check_against_measurements": {"summary": "This method failed its comparison with measurements on such contacts. Against published hole barriers of 38 contacts on bare or terminated diamond, it was 0.62 eV off (root mean square), and 0.31 eV too high on average. The difference between two contacts or terminations was 0.66 eV off, which ties with the 0.67 eV of predicting none. Compounds and interface energies are unchecked. That comparison came before terminated faces were made to keep their order, and a rerun of most of those cases was no better. The calculated gap is 5.30 eV, against a measured 5.47 (as quoted by Baumann and Nemanich, Journal of Applied Physics 83, 2072, 1998). So these values are this method's, and aren't known to be a real contact's.", "properties": {}}, "notes": ["with one cell, the barrier is that of the arrangement found, and another search could give a different one", "the interface energy includes the added atoms' binding, against their own gas or crystal, so it can be negative", "every interface is clean and at 0 K; the search lets the outer 3 to 4 Å of each crystal mix, which for a reactive metal can take up most or all of the contact, as that may be only 11 Å thick", "the search is short and can miss the lowest arrangement, and the barriers have no image lowering or band bending", "the k-mesh is shifted to leave out the zone's centre, so states at a band's very edge aren't sampled; a negative barrier means that the Fermi level lies in the band, and its size is rough", "VASP supplied the band edges' small steps from the k-mesh to the true extrema, and the spin–orbit shift", "each face has one terminating atom for each of its outer atoms, and the search favoured arrangements that keep that layer on it under the contact"], "electron_barrier_eV": 3.31, "hole_barrier_eV": 1.98, "hse06_band_gap_eV": 5.3, "interface_energy_J_per_m2": -2.76, "interface_energy_with_no_reservoir_J_per_m2": -2.53, "values_are": "means over the cells", "cells_without_a_result": 0, "barrier_standard_error_eV": 0.52, "barrier_standard_error_is": "from the 0.52 eV by which such a contact's cells usually scatter", "chemical_potentials_against_the_elements_eV": {"C": 0.0, "V": -0.49, "Pd": -0.16}, "cells": [{"contact_face": "(101)", "contact_strains_percent": [6.5, -4.3], "area_angstrom2": 50.7, "formula": "C176O16Pd36V15", "electron_barrier_eV": 3.31, "hole_barrier_eV": 1.98, "interface_energy_J_per_m2": -2.76, "rough_electron_barriers_at_the_semiconductors_upper_and_lower_faces_from_the_field_in_its_middle_eV": [3.47, 3.16], "k_mesh": [6, 4, 1], "largest_force_eV_per_angstrom": 0.292, "relaxation_settled": true, "thickest_mixed_layer_angstrom": 0.0, "contact_atoms": 51, "contact_atoms_over_3.6_angstrom_from_the_semiconductors": 43, "structure_from_the_learned_potential": {"lattice_angstrom": [[5.035, 0.0, 0.0], [0.0, 10.071, 0.0], [1.849, 4.876, 37.492]], "species": ["Pd", "Pd", "Pd", "Pd", "Pd", "Pd", "Pd", "Pd", "Pd", "V", "V", "V", "O", "O", "O", "O", "O", "O", "O", "O", "C", "C", "C", "C", "C", "C", "C", "C", "C", "C", "C", "C", "C", "C", "C", "C", "C", "C", "C", "C", "C", "C", "C", "C", "C", "C", "C", "C", "C", "C", "C", "C", "C", "C", "C", "C", "C", "C", "C", "C", "C", "C", "C", "C", "C", "C", "C", "C", "C", "C", "C", "C", "C", "C", "C", "C", "C", "C", "C", "C", "C", "C", "C", "C", "C", "C", "C", "C", "C", "C", "C", "C", "C", "C", "C", "C", "C", "C", "C", "C", "C", "C", "C", "C", "C", "C", "C", "C", "C", "C", "C", "C", "C", "C", "C", "C", "C", "C", "C", "C", "C", "C", "C", "C", "C", "C", "C", "C", "C", "C", "C", "C", "C", "C", "C", "C", "C", "C", "C", "C", "C", "C", "C", "C", "C", "C", "C", "C", "C", "C", "C", "C", "C", "C", "C", "C", "C", "C", "C", "C", "C", "C", "C", "C", "C", "C", "C", "C", "C", "C", "C", "C", "C", "C", "C", "C", "C", "C", "C", "C", "C", "C", "C", "C", "C", "C", "C", "C", "C", "C", "C", "C", "C", "C", "C", "C", "O", "O", "O", "O", "O", "O", "O", "O", "V", "V", "V", "Pd", "Pd", "Pd", "Pd", "Pd", "Pd", "Pd", "Pd", "Pd", "V", "V", "V", "Pd", "Pd", "Pd", "Pd", "Pd", "Pd", "Pd", "Pd", "Pd", "V", "V", "V", "Pd", "Pd", "Pd", "Pd", "Pd", "Pd", "Pd", "Pd", "Pd", "V", "V", "V"], "cartesian_positions_angstrom": [[3.083, 6.683, -14.257], [1.547, 3.273, -14.033], [4.726, 9.958, -14.004], [4.281, 4.478, -13.11], [0.393, 7.513, -13.119], [2.35, 0.956, -12.921], [1.78, 5.347, -12.459], [2.855, 8.505, -12.396], [4.845, 1.911, -12.285], [2.479, 3.043, -11.58], [0.168, 9.336, -11.501], [4.962, 5.052, -10.729], [3.929, 8.932, -10.229], [3.725, 6.249, -10.206], [1.288, 8.922, -10.143], [1.218, 6.231, -10.152], [3.724, 3.688, -10.144], [1.252, 3.693, -10.136], [2.522, 1.285, -9.69], [0.015, 1.3, -9.675], [4.214, 8.822, -8.886], [3.337, 6.293, -8.891], [1.675, 6.29, -8.866], [0.87, 8.82, -8.843], [3.776, 1.27, -8.846], [1.256, 1.26, -8.834], [1.677, 3.755, -8.817], [3.317, 3.759, -8.823], [3.776, 7.549, -8.073], [1.269, 7.551, -8.033], [3.811, -0.001, -8.023], [3.691, 5.034, -8.033], [1.336, 5.033, -8.016], [1.224, 10.069, -7.99], [3.731, 2.52, -7.995], [1.287, 2.514, -7.985], [-0.006, 5.028, -7.2], [5.033, 7.489, -7.148], [2.521, 10.044, -7.145], [2.528, 7.615, -7.136], [5.025, 2.548, -7.136], [5.026, 0.033, -7.081], [2.512, 2.48, -7.069], [2.519, 5.037, -7.051], [5.026, 3.792, -6.253], [0.001, 8.797, -6.239], [5.028, 6.269, -6.256], [2.529, 8.819, -6.232], [-0.008, 1.274, -6.217], [2.514, 6.318, -6.22], [2.519, 1.242, -6.22], [2.514, 3.765, -6.196], [3.788, 8.815, -5.341], [1.26, 8.811, -5.351], [1.249, 6.3, -5.346], [1.251, 3.777, -5.335], [3.773, 1.26, -5.329], [1.255, 1.258, -5.338], [3.773, 6.287, -5.341], [3.774, 3.774, -5.338], [1.256, 7.556, -4.453], [1.259, 5.04, -4.452], [3.78, 7.551, -4.453], [1.255, 10.07, -4.451], [3.78, 5.026, -4.45], [3.782, 10.074, -4.447], [3.777, 2.52, -4.443], [1.256, 2.514, -4.446], [2.518, 7.553, -3.561], [2.518, 0.0, -3.561], [2.518, 2.518, -3.561], [2.518, 5.036, -3.561], [0.0, 7.553, -3.561], [0.0, 0.0, -3.561], [0.0, 2.518, -3.561], [5.036, 5.036, -3.561], [2.518, 8.812, -2.67], [2.518, 1.259, -2.67], [2.518, 3.777, -2.67], [2.518, 6.294, -2.67], [0.0, 8.812, -2.67], [0.0, 1.259, -2.67], [5.036, 3.777, -2.67], [5.036, 6.294, -2.67], [3.777, 6.294, -1.78], [3.777, 8.812, -1.78], [3.777, 1.259, -1.78], [3.777, 3.777, -1.78], [1.259, 6.294, -1.78], [1.259, 8.812, -1.78], [1.259, 1.259, -1.78], [1.259, 3.777, -1.78], [3.777, 7.553, -0.89], [3.777, 10.071, -0.89], [3.777, 2.518, -0.89], [3.777, 5.036, -0.89], [1.259, 7.553, -0.89], [1.259, 10.071, -0.89], [1.259, 2.518, -0.89], [1.259, 5.036, -0.89], [0.0, 5.036, 0.0], [0.0, 7.553, 0.0], [0.0, 0.0, 0.0], [0.0, 2.518, 0.0], [2.518, 5.036, 0.0], [2.518, 7.553, 0.0], [2.518, 0.0, 0.0], [2.518, 2.518, 0.0], [0.0, 6.294, 0.89], [0.0, 8.812, 0.89], [0.0, 1.259, 0.89], [5.036, 3.777, 0.89], [2.518, 6.294, 0.89], [2.518, 8.812, 0.89], [2.518, 1.259, 0.89], [2.518, 3.777, 0.89], [1.259, 3.777, 1.78], [1.259, 6.294, 1.78], [1.259, 8.812, 1.78], [1.259, 1.259, 1.78], [3.777, 3.777, 1.78], [3.777, 6.294, 1.78], [3.777, 8.812, 1.78], [3.777, 1.259, 1.78], [1.259, 5.036, 2.67], [1.259, 7.553, 2.67], [1.259, 0.0, 2.67], [1.259, 2.518, 2.67], [3.777, 5.036, 2.67], [3.777, 7.553, 2.67], [3.777, 0.0, 2.67], [3.777, 2.518, 2.67], [2.518, 2.518, 3.561], [2.518, 5.036, 3.561], [2.518, 7.553, 3.561], [2.518, 0.0, 3.561], [5.036, 2.518, 3.561], [5.036, 5.036, 3.561], [5.036, 7.553, 3.561], [0.0, 0.0, 3.561], [-0.005, 8.812, 4.442], [5.032, 1.26, 4.447], [-0.007, 6.292, 4.448], [5.034, 3.777, 4.442], [2.517, 8.811, 4.452], [2.519, 3.776, 4.454], [2.513, 6.292, 4.454], [2.514, 1.262, 4.454], [1.242, 8.82, 5.332], [3.787, 8.818, 5.334], [1.243, 1.262, 5.343], [3.784, 1.266, 5.341], [1.244, 3.78, 5.335], [3.791, 3.775, 5.338], [3.782, 6.287, 5.341], [1.241, 6.291, 5.336], [1.239, 0.003, 6.231], [3.787, 10.076, 6.223], [3.787, 7.554, 6.216], [3.786, 2.524, 6.236], [1.242, 7.556, 6.213], [1.248, 2.526, 6.232], [3.791, 5.026, 6.236], [1.242, 5.032, 6.232], [2.517, 0.005, 7.066], [2.514, 7.556, 7.054], [2.518, 2.525, 7.082], [2.514, 5.035, 7.076], [5.025, 10.082, 7.168], [-0.003, 7.556, 7.153], [5.035, 2.525, 7.172], [5.036, 5.037, 7.179], [2.519, 8.816, 7.91], [2.525, 6.299, 7.921], [2.521, 1.263, 7.927], [2.523, 3.78, 7.95], [5.039, 6.304, 8.084], [5.037, 8.815, 8.076], [5.031, 1.267, 8.094], [5.034, 3.775, 8.11], [1.342, 8.822, 8.878], [1.346, 6.298, 8.893], [1.342, 1.266, 8.895], [3.699, 6.299, 8.899], [3.694, 8.817, 8.887], [3.689, 1.253, 8.913], [3.698, 3.777, 8.938], [1.34, 3.787, 8.928], [1.7, 7.563, 9.681], [3.335, 7.561, 9.699], [1.681, 10.08, 9.705], [3.326, 10.064, 9.725], [1.7, 2.513, 9.738], [1.704, 5.055, 9.741], [3.344, 5.052, 9.742], [3.339, 2.502, 9.756], [1.262, 7.594, 10.994], [1.236, 10.055, 11.019], [3.74, 7.583, 11.027], [3.804, 5.07, 11.031], [1.227, 2.465, 11.026], [1.263, 5.086, 11.041], [3.772, 2.46, 11.065], [3.702, 10.041, 11.068], [0.016, 6.263, 11.662], [5.011, 1.342, 11.751], [2.44, 8.8, 12.081], [2.672, 6.113, 12.96], [1.765, 2.872, 13.197], [4.858, 9.264, 13.342], [4.216, 4.106, 13.926], [2.211, 0.357, 13.946], [0.257, 6.771, 14.06], [4.763, 1.52, 14.572], [2.931, 7.995, 14.787], [1.686, 4.711, 15.019], [0.642, 9.083, 15.698], [2.545, 2.463, 15.579], [3.912, 5.738, 15.838], [1.431, 6.78, 16.621], [3.252, 0.071, 16.447], [4.834, 3.442, 16.533], [4.003, 7.782, 17.402], [0.766, 1.068, 17.22], [2.316, 4.399, 17.553], [1.562, 8.786, 18.278], [3.27, 2.021, 18.233], [4.867, 5.398, 18.313], [4.102, 9.798, 19.103], [0.711, 3.082, 19.146], [2.386, 6.421, 19.178], [4.91, 7.463, 19.988], [1.559, 0.758, 19.933], [3.275, 4.108, 20.037], [2.459, 8.435, 20.858], [4.124, 1.694, 20.744], [0.76, 5.114, 20.896], [5.045, 9.41, 21.73], [1.678, 2.728, 21.692], [3.314, 6.058, 21.831], [2.528, 0.371, 22.462], [3.972, 3.721, 22.657], [0.808, 7.149, 22.723]]}, "structure_relaxed_in_r2scan": {"lattice_angstrom": [[5.035, 0.0, 0.0], [0.0, 10.071, 0.0], [1.8, 4.817, 37.458]], "species": ["Pd", "Pd", "Pd", "Pd", "Pd", "Pd", "Pd", "Pd", "Pd", "V", "V", "V", "O", "O", "O", "O", "O", "O", "O", "O", "C", "C", "C", "C", "C", "C", "C", "C", "C", "C", "C", "C", "C", "C", "C", "C", "C", "C", "C", "C", "C", "C", "C", "C", "C", "C", "C", "C", "C", "C", "C", "C", "C", "C", "C", "C", "C", "C", "C", "C", "C", "C", "C", "C", "C", "C", "C", "C", "C", "C", "C", "C", "C", "C", "C", "C", "C", "C", "C", "C", "C", "C", "C", "C", "C", "C", "C", "C", "C", "C", "C", "C", "C", "C", "C", "C", "C", "C", "C", "C", "C", "C", "C", "C", "C", "C", "C", "C", "C", "C", "C", "C", "C", "C", "C", "C", "C", "C", "C", "C", "C", "C", "C", "C", "C", "C", "C", "C", "C", "C", "C", "C", "C", "C", "C", "C", "C", "C", "C", "C", "C", "C", "C", "C", "C", "C", "C", "C", "C", "C", "C", "C", "C", "C", "C", "C", "C", "C", "C", "C", "C", "C", "C", "C", "C", "C", "C", "C", "C", "C", "C", "C", "C", "C", "C", "C", "C", "C", "C", "C", "C", "C", "C", "C", "C", "C", "C", "C", "C", "C", "C", "C", "C", "C", "C", "C", "O", "O", "O", "O", "O", "O", "O", "O", "V", "V", "V", "Pd", "Pd", "Pd", "Pd", "Pd", "Pd", "Pd", "Pd", "Pd", "V", "V", "V", "Pd", "Pd", "Pd", "Pd", "Pd", "Pd", "Pd", "Pd", "Pd", "V", "V", "V", "Pd", "Pd", "Pd", "Pd", "Pd", "Pd", "Pd", "Pd", "Pd", "V", "V", "V"], "cartesian_positions_angstrom": [[3.078, 6.728, -14.185], [1.556, 3.305, -14.04], [4.731, 10.007, -14.035], [4.237, 4.486, -13.088], [0.476, 7.592, -13.134], [2.337, 0.994, -12.931], [1.71, 5.355, -12.448], [2.914, 8.596, -12.37], [4.85, 1.937, -12.292], [2.449, 3.063, -11.627], [0.196, 9.394, -11.532], [4.96, 5.045, -10.762], [3.946, 8.928, -10.241], [3.733, 6.239, -10.189], [1.3, 8.923, -10.138], [1.189, 6.24, -10.143], [3.722, 3.689, -10.166], [1.24, 3.702, -10.142], [2.519, 1.282, -9.688], [0.009, 1.306, -9.678], [4.228, 8.824, -8.906], [3.339, 6.3, -8.891], [1.652, 6.291, -8.872], [0.87, 8.818, -8.859], [3.777, 1.269, -8.849], [1.265, 1.26, -8.843], [1.681, 3.765, -8.828], [3.319, 3.758, -8.84], [3.778, 7.559, -8.072], [1.267, 7.553, -8.039], [3.82, -0.001, -8.029], [3.686, 5.037, -8.038], [1.33, 5.036, -8.014], [1.226, 10.067, -8.001], [3.73, 2.522, -7.999], [1.292, 2.518, -8.0], [-0.012, 5.028, -7.2], [5.036, 7.495, -7.149], [2.524, 10.045, -7.15], [2.524, 7.617, -7.138], [5.031, 2.545, -7.145], [5.035, 0.036, -7.086], [2.51, 2.476, -7.067], [2.516, 5.035, -7.053], [5.025, 3.785, -6.257], [0.0, 8.804, -6.239], [5.028, 6.277, -6.258], [2.52, 8.822, -6.232], [-0.006, 1.276, -6.218], [2.515, 6.314, -6.225], [2.518, 1.235, -6.218], [2.513, 3.767, -6.199], [3.78, 8.811, -5.344], [1.257, 8.814, -5.344], [1.251, 6.295, -5.348], [1.248, 3.775, -5.341], [3.773, 1.259, -5.332], [1.256, 1.262, -5.335], [3.774, 6.296, -5.348], [3.773, 3.779, -5.337], [1.255, 7.553, -4.455], [1.257, 5.035, -4.453], [3.781, 7.552, -4.453], [1.255, 10.074, -4.45], [3.778, 5.038, -4.451], [3.781, 10.071, -4.449], [3.78, 2.518, -4.447], [1.256, 2.519, -4.446], [2.518, 7.553, -3.561], [2.518, 0.0, -3.561], [2.518, 2.518, -3.561], [2.518, 5.036, -3.561], [0.0, 7.553, -3.561], [0.0, 0.0, -3.561], [0.0, 2.518, -3.561], [5.036, 5.036, -3.561], [2.518, 8.812, -2.67], [2.518, 1.259, -2.67], [2.518, 3.777, -2.67], [2.518, 6.294, -2.67], [0.0, 8.812, -2.67], [0.0, 1.259, -2.67], [5.036, 3.777, -2.67], [5.036, 6.294, -2.67], [3.777, 6.294, -1.78], [3.777, 8.812, -1.78], [3.777, 1.259, -1.78], [3.777, 3.777, -1.78], [1.259, 6.294, -1.78], [1.259, 8.812, -1.78], [1.259, 1.259, -1.78], [1.259, 3.777, -1.78], [3.777, 7.553, -0.89], [3.777, 10.071, -0.89], [3.777, 2.518, -0.89], [3.777, 5.036, -0.89], [1.259, 7.553, -0.89], [1.259, 10.071, -0.89], [1.259, 2.518, -0.89], [1.259, 5.036, -0.89], [0.0, 5.036, 0.0], [0.0, 7.553, 0.0], [0.0, 0.0, 0.0], [0.0, 2.518, 0.0], [2.518, 5.036, 0.0], [2.518, 7.553, 0.0], [2.518, 0.0, 0.0], [2.518, 2.518, 0.0], [0.0, 6.294, 0.89], [0.0, 8.812, 0.89], [0.0, 1.259, 0.89], [5.036, 3.777, 0.89], [2.518, 6.294, 0.89], [2.518, 8.812, 0.89], [2.518, 1.259, 0.89], [2.518, 3.777, 0.89], [1.259, 3.777, 1.78], [1.259, 6.294, 1.78], [1.259, 8.812, 1.78], [1.259, 1.259, 1.78], [3.777, 3.777, 1.78], [3.777, 6.294, 1.78], [3.777, 8.812, 1.78], [3.777, 1.259, 1.78], [1.259, 5.036, 2.67], [1.259, 7.553, 2.67], [1.259, 0.0, 2.67], [1.259, 2.518, 2.67], [3.777, 5.036, 2.67], [3.777, 7.553, 2.67], [3.777, 0.0, 2.67], [3.777, 2.518, 2.67], [2.518, 2.518, 3.561], [2.518, 5.036, 3.561], [2.518, 7.553, 3.561], [2.518, 0.0, 3.561], [5.036, 2.518, 3.561], [5.036, 5.036, 3.561], [5.036, 7.553, 3.561], [0.0, 0.0, 3.561], [-0.003, 8.813, 4.444], [5.035, 1.26, 4.446], [-0.004, 6.293, 4.448], [5.032, 3.776, 4.446], [2.514, 8.812, 4.453], [2.518, 3.776, 4.455], [2.516, 6.292, 4.456], [2.513, 1.262, 4.456], [1.242, 8.812, 5.34], [3.787, 8.813, 5.338], [1.242, 1.265, 5.346], [3.788, 1.256, 5.341], [1.244, 3.774, 5.339], [3.789, 3.772, 5.345], [3.787, 6.297, 5.345], [1.243, 6.295, 5.342], [1.241, 0.003, 6.228], [3.789, 10.07, 6.23], [3.788, 7.557, 6.232], [3.788, 2.515, 6.235], [1.24, 7.554, 6.231], [1.246, 2.523, 6.241], [3.79, 5.032, 6.231], [1.247, 5.029, 6.229], [2.516, 0.004, 7.067], [2.513, 7.553, 7.068], [2.52, 2.518, 7.084], [2.518, 5.031, 7.073], [5.032, 10.08, 7.172], [-0.004, 7.552, 7.174], [5.031, 2.522, 7.181], [5.037, 5.027, 7.171], [2.52, 8.817, 7.917], [2.518, 6.29, 7.921], [2.517, 1.256, 7.933], [2.522, 3.778, 7.949], [5.038, 6.286, 8.089], [5.033, 8.82, 8.091], [5.032, 1.265, 8.105], [5.042, 3.776, 8.117], [1.337, 8.812, 8.89], [1.341, 6.297, 8.901], [1.338, 1.255, 8.906], [3.698, 6.295, 8.895], [3.695, 8.813, 8.905], [3.691, 1.249, 8.925], [3.705, 3.774, 8.934], [1.343, 3.777, 8.939], [1.696, 7.558, 9.7], [3.336, 7.552, 9.704], [1.682, 10.069, 9.72], [3.318, 10.059, 9.747], [1.693, 2.502, 9.75], [1.696, 5.051, 9.759], [3.359, 5.047, 9.743], [3.346, 2.502, 9.765], [1.259, 7.591, 11.008], [1.229, 10.048, 11.028], [3.752, 7.57, 11.019], [3.837, 5.079, 11.014], [1.22, 2.454, 11.026], [1.266, 5.094, 11.05], [3.792, 2.446, 11.056], [3.683, 10.035, 11.089], [0.017, 6.285, 11.675], [5.019, 1.3, 11.742], [2.436, 8.752, 12.204], [2.73, 6.164, 13.031], [1.665, 2.796, 13.191], [4.807, 9.218, 13.279], [4.157, 4.046, 13.909], [2.083, 0.338, 14.048], [0.268, 6.769, 14.082], [4.642, 1.463, 14.507], [2.927, 8.013, 14.846], [1.638, 4.673, 14.988], [0.558, 9.024, 15.678], [2.534, 2.452, 15.588], [3.818, 5.714, 15.77], [1.406, 6.739, 16.626], [3.263, 0.06, 16.472], [4.752, 3.428, 16.497], [3.97, 7.762, 17.428], [0.779, 1.089, 17.144], [2.211, 4.335, 17.546], [1.51, 8.787, 18.238], [3.285, 2.001, 18.248], [4.782, 5.374, 18.288], [4.071, 9.772, 19.074], [0.628, 3.053, 19.137], [2.338, 6.408, 19.181], [4.887, 7.449, 19.985], [1.49, 0.752, 19.898], [3.227, 4.082, 20.022], [2.421, 8.435, 20.817], [4.067, 1.674, 20.776], [0.744, 5.082, 20.818], [5.008, 9.409, 21.73], [1.612, 2.7, 21.682], [3.3, 6.05, 21.792], [2.46, 0.381, 22.476], [3.928, 3.705, 22.633], [0.778, 7.138, 22.698]]}}], "notes_on_the_results": {"notes": ["the search could add or remove atoms at the chemical potentials given, as if from a reservoir, and the interface energy includes what that gained; had the two crystals been their only source, with pure elements left over, the same cells would give −2.53 J/m², or less if those elements reacted in turn"]}, "run_times": ["structure search with the learned potential PET-MAD, 3 runs (138 to 243 atoms): 1,435 to 1,976 s each on 16 vCPUs (AMD EPYC).", "r²SCAN relaxation in our DFT code (243 atoms): 1,062 s on 16 vCPUs (AMD EPYC).", "r²SCAN single point in our DFT code (243 atoms): 5,189 s on 16 vCPUs (Intel Xeon)."]}